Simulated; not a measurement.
{"formula": "RbCuF3", "space_group": "I4/mcm", "property": "altermagnetism and spin splitting", "method": {"name": "r²SCAN+U (U = 3 eV on Cu)", "program": "dft", "known_error": "Its classing of a given order agreed with a second analysis for all 137 antiferromagnets in our tests, so it is as sure as the calculated order and structure."}, "notes": ["In the calculated order, spins are opposed in all of the Cu–Cu pairs at 3.95 Å and in none at 4.24 Å. The real crystal's pattern can be another.", "The remaining notes are on the crystal's structure and ground state.", "In our tests on five chlorides and bromides, the gap in r²SCAN with a U was up to 1.5 eV too narrow. We have tested no fluoride, whose gap may be several eV too narrow.", "r²SCAN+U can choose the wrong magnetic order, or give one to a crystal that really has none."], "values": {"is_altermagnet": false, "largest_spin_moment_within_a_sphere_μB": 0.78, "best_other_order_less_best_altermagnet_meV_per_magnetic_atom": -5.7}, "structure": {"cell": {"a": 5.99, "c": 7.91}, "sites": [["Rb", "4a", 0, 0, 0.25], ["Cu", "4d", 0, 0.5, 0], ["F", "4b", 0, 0.5, 0.25], ["F", "8h", 0.2221, 0.7221, 0]], "relaxed_in": "r²SCAN+U (U = 3 eV on Cu)", "starting_structure": "a calculated one from the Materials Project"}, "ground_state": {"method": "r²SCAN+U", "program": "dft", "energy_above_hull_meV_per_atom": 0, "magnetic_order": "antiferromagnetic"}, "notes_on_the_results": {"notes": ["It isn't an altermagnet, since a translation takes one spin's atoms to the other's, which makes the two spins' bands the same at every k-point. Of the orders that were searched, the best altermagnet lies 5.7 meV per Cu higher. That compares the best order of each sort on the structure and k-points of the search's rougher runs, and so leaves out what each gains by relaxing."]}}